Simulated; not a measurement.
{"formula": "Bi4In2S9", "space_group": "P-3c1", "property": "point defect", "of": {"defect": "Pb on Bi's site", "site": ["Bi", "4d", "1/3", "2/3", 0.02]}, "method": {"name": "r²SCAN+rVV10 supercell at one k-point, searched from several starting structures in PBEsol, corrected for its size, and set against HSE06's band edges", "program": "VASP 6.6.1, with our DFT code for the band edges and the permittivity, and pydefect 0.10.1 for the correction", "known_error": "Twenty-four acceptors' levels were 0.26 eV from measured ones on average, and mostly too deep; formation energies were 0.5 eV off for Schottky and Frenkel pairs, nearly all in halides, and a like calculation of neutral oxygen vacancies was 0.8 eV off."}, "notes": ["Charges from +1 to −1 were calculated, in a supercell of 90 atoms whose images lie 11.9 Å apart. There, at one mean-value k-point, away from Γ, VASP relaxed eleven defect structures with PBEsol, and then, with r²SCAN+rVV10, the best at each charge that the defect held. A relaxation stops, often at its first step in the second functional, once it is predicted to gain under 4 meV more in the first or 8 meV in the second, and that gain is counted. One that runs out of steps may have up to 50 meV left. The size correction (after Kumagai and Oba) uses a static permittivity of 36 to 42 by axis. Of two sites it is on the one that is lowest at a charge of −1, by 0.20 eV in PBEsol. Its other charges were started only there, and on another site its levels may differ.", "Spin–orbit coupling is left out, and could move a level in the 6p shell of Pb by half an eV or more, though hardly one in its 6s shell.", "Only the nearest neighbours are listed, so longer bonds may be left out.", "The remaining notes are on the crystal's structure and ground state.", "The ground state's band edges weren't searched for again with spin–orbit coupling, so its gap with that may be too wide. The ground state's two gaps alone don't show whether spin–orbit coupling has inverted the bands.", "Without spin–orbit coupling, the gap in r²SCAN+rVV10 of a compound of Pb, Bi or Po can be far wider than the real one, as it is in PbTe and Bi₂Te₃.", "With spin–orbit coupling a gap in r²SCAN+rVV10 is usually too narrow, unless the bands are inverted, so it needn't be nearer the real one than the gap without."], "caution": "Some of these results are doubtful; see the notes after them.", "values": {"host_band_gap_eV": 1.26, "stable_charges": [0, -1], "transition_levels": [{"charges": "0/-1", "above_valence_band_eV": 0.01, "below_conduction_band_eV": 1.25, "kind": "shallow acceptor"}], "formation_energy_with_fermi_level_at_valence_band_top_eV": {"0": 0.72, "-1": 0.72}, "formation_energy_with_fermi_level_in_mid_gap_eV": 0.1, "growth_for_these_energies": {"favours_the_defect": "most", "chemical_potentials_from_elements_at_0_K_eV": {"Pb": -1.43, "Bi": -1.13}, "in_equilibrium_with": ["the phases into which the crystal would decompose, in its place", "elemental S", "solid Bi₂S₃ from the Materials Project", "solid BiInS₃ (structure by analogy)", "solid PbIn₂S₄ from the Materials Project"]}}, "structure": {"cell": {"a": 6.896, "c": 18.559}, "sites": [["Bi", "4d", "1/3", "2/3", 0.02], ["Bi", "4d", "1/3", "2/3", 0.3137], ["In", "4c", 0, 0, 0.1509], ["S", "6f", 0.2833, 0, 0.25], ["S", "12g", 0.0316, 0.348, 0.9142]], "relaxed_in": "r²SCAN+rVV10", "starting_structure": "a calculated one from the Alexandria database"}, "ground_state": {"method": "r²SCAN+rVV10", "program": "our DFT code", "energy_above_hull_meV_per_atom": 69, "magnetic_order": "none"}, "notes_on_the_results": {"notes": ["Aligned by the mean electrostatic potential, HSE06's valence-band top lies 0.22 eV below r²SCAN+rVV10's, and its conduction-band bottom 0.08 eV above r²SCAN+rVV10's, whose gap is 0.96 eV with the supercell's settings. These values leave out spin–orbit coupling, which narrows the ground state's gap by 0.34 eV. Unless it is said below, a deep level stays put while those edges move, so its depth changes by that edge's shift.", "The level (0/−1) is shallow: no deeper state of its hole was found by a search that began in PBEsol, and a hydrogen-like model with a calculated band mass of 0.68 free-electron masses binds it by under 0.01 eV.", "At a charge of −1, it has 6 S at 2.82 to 3.02 Å, where Bi had 6 S at 2.75 to 2.90 Å.", "These energies put the crystal 69 meV per atom above its competing phases of other formulas, so it is taken as level with them, which narrows the chemical potentials' range or fixes them.", "With the Fermi level at the valence-band top, the formation energy is 2.27 eV at a charge of +1. By these runs that charge is never stable, and in a larger cell the defect may not keep it.", "With the Fermi level less than 0.53 eV below the conduction-band bottom its energy is below zero, so it would form until it had pushed the Fermi level back. No growth is in equilibrium with so unstable a crystal. Its own atoms' chemical potentials are on average 0.07 eV higher than those that are used, and one element's may be many times that, which would shift the formation energies, but not the levels."]}, "run_times": {"this_property": ["Our DFT code, r²SCAN single point (30 atoms, 36 k-points): 43 s on 4 vCPUs (Intel Xeon Platinum 8259CL).", "Our DFT code, r²SCAN single point (30 atoms, 72 k-points): 13 s on 16 vCPUs (AMD EPYC).", "Our DFT code, r²SCAN single point with band energies, 2 runs (30 atoms, 36 k-points): 11 s (bands at 4 k-points) and 26 s (bands at 48 k-points) on 16 vCPUs (AMD EPYC).", "Our DFT code, HSE06 single point (30 atoms, 36 k-points): 3.1 min on 32 vCPUs (AMD EPYC).", "Our DFT code, r²SCAN single point with band energies (30 atoms, 36 k-points, bands at 4 k-points): 18 s on 4 vCPUs (AMD EPYC 9R45).", "Our DFT code, r²SCAN DFPT Γ-point phonons, permittivity and Born charges with their ground state (30 atoms, 36 k-points, further k-points of its own for the field's response): 11 s on one H100 GPU.", "pydefect, finite-size charge corrections, 16 runs: 2 to 5 s each on 4 vCPUs, summing to 50 s.", "Its runs, timed or not, include those on the perfect crystal, and any on an element, but not those behind its hull of competing phases."]}}